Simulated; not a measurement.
{"formula": "Nd2SiO5", "space_group": "P2_1/c", "property": "band gap", "method": {"name": "HSE06, without phonons or spin–orbit coupling", "program": "our DFT code"}, "notes": ["Real 4f levels can lie within the gap, and absorb light below it.", "Coordinates of k are in the reciprocal axes of the conventional cell.", "The remaining notes are on the crystal's structure and ground state.", "Nd is calculated as trivalent, with its 4f electrons held in the core, so their moment and levels are left out. Its PAW file is pslibrary's, regenerated with an added f projector that was set by agreement with VASP."], "caution": "The crystal's structure or ground state is in some doubt; see the notes after the results.", "values": {"band_gap_eV": 6.37, "gap_type": "indirect", "valence_top_at": "zone-boundary point k = (0.5, 0, 0)", "conduction_bottom_at": "Γ", "least_direct_gap_eV": 6.44, "least_direct_gap_at": "Γ"}, "structure": {"cell": {"a": 9.267, "b": 7.298, "c": 6.899, "beta": 108.3}, "sites": [["Nd", "4e", 0.0218, 0.124, 0.2348], ["Nd", "4e", 0.39, 0.1522, 0.0923], ["Si", "4e", 0.2985, 0.5826, 0.0436], ["O", "4e", 0.1169, 0.1231, 0.9536], ["O", "4e", 0.1182, 0.6347, 0.9937], ["O", "4e", 0.2956, 0.0692, 0.3655], ["O", "4e", 0.3653, 0.0389, 0.7512], ["O", "4e", 0.4069, 0.7434, 0.5584]], "relaxed_in": "r²SCAN", "starting_structure": "a calculated one from the Materials Project"}, "ground_state": {"method": "r²SCAN", "program": "our DFT code", "energy_above_hull_meV_per_atom": 0, "band_gap_eV": 5.32, "magnetic_order_without_4f_moments": "none"}, "notes_on_the_results": {"notes": ["The remaining notes are on the crystal's structure and ground state.", "Learned potentials relaxed some other structures of this formula and put them higher, and DFT didn't calculate them, so one may still be lower."], "on_the_method": {"known_error": "In our tests on 19 crystals other than halides to which it gave over 6 eV, HSE06 missed the measured gap, mostly an edge of absorption, by 0.65 eV on average, and was usually too narrow."}}, "run_times": {"this_property": ["Our DFT code, HSE06 single point with band energies (32 atoms, 18 k-points, bands at 6 k-points): 5.9 min on 16 vCPUs (AMD EPYC)."]}}